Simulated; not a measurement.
{"formula": "Rh5Zn2SiB2", "space_group": "P4/mbm", "property": "electric field gradients and quadrupole couplings", "method": {"name": "r²SCAN", "program": "dft", "known_error": "In our tests on 74 crystals, 83 quadrupole couplings of various elements lay typically 10% from the measured ones, and within 25% four times in five, though small ones can be far off."}, "notes": ["The gradients are for atoms at rest. Vzz is the tensor's principal value of largest size. A coupling is the size of eQVzz/h, for the isotope's tabulated quadrupole moment Q (Stone, IAEA, INDC(NDS)-0833, 2021). A site's number counts its element's sites in the structure's order."], "caution": "Some of these results are doubtful; see the notes after them.", "values": {"sites": {"Rh1": {"Vzz_1e21_V_per_m2": 3.0, "asymmetry": 0.07}, "Rh2": {"Vzz_1e21_V_per_m2": -0.88, "asymmetry": 0.57}, "Zn": {"Vzz_1e21_V_per_m2": 2.61, "asymmetry": 0.7, "isotope": "67Zn", "quadrupole_coupling_size_MHz": 7.7, "highest_NQR_line_MHz": 2.14}, "Si": {"Vzz_1e21_V_per_m2": 3.22, "asymmetry": 0.0}, "B": {"Vzz_1e21_V_per_m2": -0.24, "asymmetry": 0.94, "Vzz_axis": "along c", "isotope": "11B", "quadrupole_coupling_size_MHz": 0.237, "highest_NQR_line_MHz": 0.135}}}, "structure": {"cell": {"a": 9.219, "c": 2.838}, "sites": [["Rh", "2c", 0, 0.5, 0.5], ["Rh", "8j", 0.0775, 0.2062, 0.5], ["Zn", "4g", 0.1736, 0.6736, 0], ["Si", "2a", 0, 0, 0], ["B", "4g", 0.373, 0.873, 0]], "relaxed_in": "r²SCAN", "starting_structure": "a calculated one from the Alexandria database"}, "ground_state": {"method": "r²SCAN", "program": "dft", "energy_above_hull_meV_per_atom": 28, "magnetic_order": "none"}, "notes_on_the_results": {"notes": ["By Löwdin's projections, B's p orbital along the axis of Vzz holds 0.84 electrons, and the two across it 0.88 each on average. These counts move charge from anions to cations, so they compare only between sites with like neighbours, and to about 0.03 electron. In our tests an imbalance of under 0.2 electron followed the gradient poorly.", "At Rh1, Rh2, Zn and Si, a coarser mesh of k-points may change the gradient by up to a quarter, or by 0.04 × 10²¹ V/m² where it is small.", "Where the asymmetry is near 1, Vzz's sign and axis say little."]}, "run_times": {"this_property": ["r²SCAN single point with electric field gradients, 2 runs (20 atoms): 13 s (352 k-points) and 19 s (750 k-points) on 16 vCPUs.", "r²SCAN single point (20 atoms, 352 k-points): 22 s on 16 vCPUs (Intel Xeon).", "Together these used 14 vCPU-minutes."]}}